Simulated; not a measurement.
{"material": "amorphous B₅₈Si₄₂ oxynitride with 7% N", "family": "silicate glasses and oxynitrides", "design": {"base": "Si", "second": "B", "second_percent": 58, "third": null, "third_percent": 0, "fourth": null, "fourth_percent": 0, "nitrogen": 7}, "nominal_atomic_percent": {"B": 21.87, "N": 4.36, "O": 57.93, "Si": 15.84}, "method": "One cell of this glass, which learned potentials quenched from the melt and DFT then relaxed. One cell's values scatter about the glass's. Springs kept the hot anions from pairing. So fast a quench leaves more disorder than a real glass has, and the composition may really crystallise or unmix. VASP then calculated the cells in r²SCAN+rVV10 at one k-point, without spin. A cell counts as relaxed if no force is over 0.15 eV/Å. A learned potential proposes how the ions follow a strain or a field, and directions in which it slides are pinned. That can leave one cell's modulus a fifth too high. The moduli are Voigt's averages, an upper bound. Neighbours are counted within 1.32 times the cation's usual distance to its three nearest anions, and their means are over the cations. The mean bond length averages each kind of bond's median. The formation energy is from the elements' crystals and molecules, whose runs had their own cutoff and k-meshes, with no correction. The electrons' responses are plain r²SCAN's. The spectrum is of independent electrons on a finer mesh, with the empty bands raised by HSE06's shift. Tauc's line is fitted where α is 30,000 to 200,000 per cm, and no gap is given where it ends well below the cells' lowest transitions. The index is at 633 nm, from ε∞ in a finite field, with that spectrum's dispersion.", "check_against_measurements": {"summary": "Against measurements on dense films and bulk glasses of oxides and oxynitrides, this method's mean error, and its root-mean-square error in a change, were: density 1% low and 5% (45 cases); Young's modulus 18% low and 21% (29 cases); index 1% high and 3% (34 cases); dielectric constant κ 3% low and 37% (76 cases); Tauc gap 13% low and 23% (31 cases, and 1 with no value). Over amorphous materials of all sorts, they were 1% high and 2% for 50 bond lengths, and 1% high and 13% for 53 coordination numbers. No formation energy or thermal conductivity was compared.", "properties": {"density": {"bar": "met", "least_change_taken_as_resolved": "12%"}, "Young's modulus": {"bar": "missed, with an error in a change of 21% (23% among films), against a bar of 11% and 64% for predicting no change", "least_change_taken_as_resolved": "26%"}, "refractive index": {"bar": "missed, with an error in a change of 4.1% among films, against a bar of 3.5% and 19% for predicting no change", "least_change_taken_as_resolved": "7%"}, "dielectric constant κ": {"bar": "missed, with an error in a change of 37% (45% among films), against a bar of 15% and 90% for predicting no change", "least_change_taken_as_resolved": "57%"}, "Tauc gap": {"bar": "missed, with an error in a change of 23%, against a bar of 9% and 39% for predicting no change", "least_change_taken_as_resolved": "26%"}, "mean bond length": {"bar": "missed, with an error in a change of 2.7% among films, against a bar of 2% and 22% for predicting no change", "least_change_taken_as_resolved": "4%"}, "mean coordination number": {"bar": "missed, with an error in a change of 13% (15% among films), against a bar of 10% and 69% for predicting no change", "least_change_taken_as_resolved": "17%"}}}, "atoms_in_the_cell": {"B": 21, "N": 5, "O": 56, "Si": 16}, "density_g_per_cm3": 2.066, "youngs_modulus_gpa": 44.732, "mean_coordination": 3.378, "mean_bond_length_angstrom": 1.505, "formation_energy_ev_per_atom": -2.561, "static_dielectric_constant": 3.741, "refractive_index": 1.502, "tauc_gap_ev": 7.251, "bulk_modulus_gpa": 27.166, "shear_modulus_gpa": 18.25, "electronic_dielectric_constant": 2.228, "hse06_gap_between_levels_at_gamma_ev": 6.138, "failures": [], "structure_from_the_learned_potential": {"cubic_cell_side_angstrom": 10.99, "positions_angstrom": {"B": [[2.563, 5.407, 10.906], [9.439, 5.394, 8.978], [3.629, 2.53, 2.596], [2.563, 0.336, 7.883], [0.449, 1.508, 10.629], [2.293, 3.039, 0.498], [3.227, 0.858, 4.315], [5.974, 8.079, 10.187], [7.104, 4.696, 2.48], [3.05, 9.971, 0.995], [5.993, 1.271, 8.614], [7.443, 6.623, 3.891], [9.4, 3.475, 7.517], [8.762, 10.522, 5.506], [10.254, 5.813, 0.144], [0.818, 6.687, 9.556], [7.342, 8.429, 8.319], [6.907, 5.154, 9.151], [1.639, 10.585, 10.125], [9.136, 1.513, 10.421], [7.72, 2.32, 3.257]], "N": [[10.504, 6.025, 9.786], [2.812, 10.494, 4.634], [10.057, 5.643, 1.372], [8.027, 5.545, 3.249], [6.865, 7.568, 4.496]], "O": [[1.962, 4.181, 10.817], [3.848, 1.68, 5.244], [8.221, 5.252, 9.598], [2.518, 6.13, 7.159], [3.094, 9.349, 2.196], [1.564, 1.122, 7.372], [9.726, 10.559, 4.548], [5.915, 5.058, 10.083], [10.528, 1.432, 2.853], [1.589, 5.485, 4.792], [6.058, 3.26, 5.634], [3.019, 1.375, 3.048], [8.885, 0.912, 9.238], [8.618, 2.456, 4.294], [0.428, 0.241, 10.114], [2.522, 10.74, 9.113], [5.743, 2.529, 8.153], [6.601, 4.935, 7.818], [6.864, 7.559, 9.29], [10.409, 6.66, 3.836], [6.741, 0.417, 7.847], [10.297, 2.238, 10.625], [8.204, 9.41, 8.722], [9.686, 4.81, 7.773], [9.127, 10.944, 6.763], [4.547, 3.216, 3.361], [10.445, 4.051, 3.473], [6.098, 5.245, 1.753], [0.223, 2.189, 5.223], [6.664, 10.441, 0.858], [8.267, 1.46, 0.47], [1.636, 3.693, 6.826], [1.954, 9.801, 0.202], [4.07, 10.8, 0.636], [0.647, 10.048, 2.868], [5.022, 9.263, 5.631], [3.315, 3.057, 1.395], [5.613, 7.384, 0.301], [0.946, 7.661, 8.61], [1.905, 6.473, 10.356], [3.807, 4.376, 5.63], [3.682, 0.012, 7.171], [1.801, 7.975, 3.952], [2.664, 8.715, 6.772], [5.559, 0.952, 9.864], [6.949, 8.233, 7.058], [8.184, 3.001, 7.155], [1.625, 1.894, 0.223], [10.414, 2.585, 7.642], [5.431, 9.299, 9.897], [7.245, 3.349, 2.499], [7.503, 10.079, 5.246], [9.131, 10.396, 1.935], [7.326, 1.066, 2.875], [3.766, 5.588, 0.511], [0.463, 7.451, 6.105]], "Si": [[0.741, 2.36, 6.753], [0.797, 6.9, 4.617], [10.247, 10.819, 3.047], [6.57, 8.783, 5.57], [2.374, 4.916, 6.095], [6.624, 3.458, 7.149], [10.224, 2.548, 3.992], [5.362, 5.783, 0.43], [4.573, 3.121, 4.985], [7.836, 0.315, 1.53], [3.586, 9.837, 6.046], [5.43, 10.634, 10.805], [8.263, 10.923, 8.13], [2.058, 9.482, 3.422], [9.756, 5.443, 2.975], [1.676, 7.528, 7.18]]}}, "structure_relaxed_by_dft": {"cubic_cell_side_angstrom": 10.969, "positions_angstrom": {"B": [[2.555, 5.438, 10.896], [9.426, 5.401, 8.962], [3.596, 2.536, 2.586], [2.543, 0.304, 7.886], [0.447, 1.496, 10.57], [2.297, 3.044, 0.445], [3.217, 0.864, 4.316], [5.983, 8.036, 10.108], [7.084, 4.695, 2.507], [3.032, 9.906, 0.981], [5.976, 1.257, 8.578], [7.433, 6.692, 3.796], [9.387, 3.482, 7.513], [8.784, 10.521, 5.505], [10.219, 5.794, 0.155], [0.796, 6.721, 9.576], [7.344, 8.354, 8.206], [6.884, 5.145, 9.137], [1.598, 10.501, 10.11], [9.108, 1.508, 10.418], [7.693, 2.304, 3.289]], "N": [[10.472, 6.044, 9.78], [2.821, 10.475, 4.639], [10.037, 5.565, 1.379], [8.013, 5.556, 3.256], [6.809, 7.683, 4.286]], "O": [[1.974, 4.201, 10.758], [3.833, 1.693, 5.246], [8.205, 5.234, 9.572], [2.48, 6.121, 7.195], [3.111, 9.316, 2.199], [1.55, 1.101, 7.389], [9.758, 10.53, 4.553], [5.905, 5.025, 10.081], [10.508, 1.439, 2.853], [1.575, 5.478, 4.824], [6.054, 3.267, 5.603], [2.998, 1.374, 3.045], [8.827, 0.874, 9.257], [8.598, 2.413, 4.325], [0.399, 0.207, 10.109], [2.477, 10.629, 9.087], [5.722, 2.515, 8.111], [6.563, 4.936, 7.801], [6.813, 7.491, 9.162], [10.4, 6.666, 3.819], [6.729, 0.403, 7.811], [10.277, 2.235, 10.58], [8.174, 9.349, 8.655], [9.691, 4.82, 7.757], [9.146, 10.935, 6.767], [4.501, 3.238, 3.359], [10.402, 4.052, 3.534], [6.075, 5.245, 1.781], [0.227, 2.167, 5.236], [6.644, 10.426, 0.857], [8.265, 1.468, 0.511], [1.641, 3.668, 6.839], [1.915, 9.726, 0.216], [4.04, 10.731, 0.577], [0.675, 10.039, 2.856], [5.049, 9.269, 5.653], [3.286, 3.058, 1.379], [5.654, 7.362, 0.266], [0.938, 7.692, 8.623], [1.874, 6.517, 10.395], [3.805, 4.384, 5.654], [3.681, 0.019, 7.177], [1.811, 7.961, 3.966], [2.678, 8.695, 6.763], [5.548, 0.939, 9.831], [7.036, 8.137, 6.92], [8.166, 3.013, 7.157], [1.646, 1.898, 0.123], [10.389, 2.578, 7.652], [5.468, 9.272, 9.838], [7.218, 3.346, 2.545], [7.517, 10.101, 5.238], [9.116, 10.374, 1.945], [7.288, 1.055, 2.89], [3.761, 5.612, 0.521], [0.453, 7.459, 6.112]], "Si": [[0.738, 2.34, 6.768], [0.796, 6.896, 4.628], [10.249, 10.799, 3.042], [6.59, 8.789, 5.492], [2.366, 4.908, 6.125], [6.605, 3.461, 7.127], [10.2, 2.534, 4.014], [5.359, 5.771, 0.442], [4.557, 3.133, 4.98], [7.813, 0.31, 1.549], [3.603, 9.824, 6.05], [5.424, 10.594, 10.766], [8.246, 10.883, 8.114], [2.077, 9.462, 3.427], [9.738, 5.433, 2.985], [1.664, 7.537, 7.193]]}}, "run_times": ["melt and quench on the learned potential PET-MAD-S 1.6 (with VASP's single points, to correct its pressure), 6 runs (98 to 103 atoms): 5,939 to 7,360 s each on 4 vCPUs (AMD EPYC).", "r²SCAN+rVV10 relaxation in VASP, 6 runs (98 to 103 atoms): 276 to 641 s each on 16 vCPUs (AMD EPYC, Intel Xeon).", "r²SCAN response to a field in VASP, 4 runs (98 to 103 atoms): 962 to 1,649 s each on 16 vCPUs (AMD EPYC, Intel Xeon).", "r²SCAN+rVV10 force constants in VASP, 4 runs (98 to 103 atoms): 497 to 801 s each on 16 vCPUs (AMD EPYC).", "r²SCAN+rVV10 elastic constants in VASP, 5 runs (98 to 103 atoms): 677 to 1,510 s each on 16 vCPUs (AMD EPYC).", "HSE06 levels in VASP, 4 runs (98 to 103 atoms): 98 to 146 s each on 16 vCPUs (AMD EPYC, Intel Xeon).", "r²SCAN optical spectrum in VASP, 4 runs (98 to 103 atoms): 524 to 787 s each on 16 vCPUs (AMD EPYC, Intel Xeon).", "r²SCAN response to a field in VASP (again, by damped steps, as the Born charges had missed their sum rule), 2 runs (98 to 101 atoms): 1,489 to 1,840 s each on 16 vCPUs (AMD EPYC).", "r²SCAN+rVV10 elastic constants in VASP, with no result: 973 s on 16 vCPUs (AMD EPYC)."]}